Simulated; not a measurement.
{"material": "amorphous SiO₂/largely crystalline HfO₂ with an oxide layer of 50% V and 50% Y, at 3.6×10¹⁴ cations/cm²", "family": "thinner and thicker dipole layers between amorphous silica and largely crystalline hafnia", "design": {"dopant": "V", "codopant": "Y", "share": 50, "cations": 4}, "added_cations_1e14_per_cm2": {"V": 1.81, "Y": 1.81}, "method": "Learned potentials made this structure. NEP89 quenched the two films, and PET-MAD relaxed them, and then, with every mass set to 25 u, melted the middle of the stack at 5000 K, held it at 3200 K for 4.5 ps, cooled it to 1400 K in 9 ps and then to 100 K, and relaxed it. r²SCAN at 500 eV (PAW, Γ point, dipole correction) then relaxed it for up to 12 steps, towards 0.12 eV/Å. Atoms tagged 0 stayed where the potentials put them, and those tagged 2 moved as one body. The undoped stacks' and crystalline oxides' values were calculated beforehand in the DFT code, with the same PAW files. A threshold shift is the vacuum step of a blank, which is the same stack with a layer of HfO₂, less this stack's. The blank's layer has as many cations as this one. What HSE06 adds to the blank is taken from a blank with eight. No cell was tested for whether bonds still join the silica to the hafnia.", "check_against_measurements": "At this dose the method failed its check. With La, Al and Y, mean shifts from the blank were 0.165 V off, where predicting no shift gives 0.166, though the three came out in the measured order. From the stack with no layer, which wasn't the check's zero, they were 0.05 V off. The measured values were interpolated or scaled from other doses, and the other elements and quantities are unchecked at this one. No measured shift was compared for V. Measured with Y alone, in other stacks: −0.14 V for 0.1 nm of its oxide, and −0.22 V for 0.7 nm (Zheng et al., IEEE Transactions on Electron Devices, 2022).", "limits": "There is no silicon channel, gate metal or fixed charge, and the layer was put at the interface by hand. The potentials have no explicit long-range electrostatics. PET-MAD's energies favour large dipoles more than r²SCAN's do, so it probably exaggerates differences between layers. The slab's free faces can set its gap. The melt's height is fixed by an assumed volume for each oxide, which the added thickness mostly repeats.", "note": "This is one small glass. Its step scatters from glass to glass by 0.6 to 1.2 V, depending on the layer, so only the mean of many is a prediction. A state's shares are as the DFT code divides it among the atoms, and another division would give other shares.", "zero_of_the_shifts": "The blank only adds HfO₂ to HfO₂, which should shift nothing, yet its vacuum step lies 0.21 ± 0.05 V from that of the stack with no layer, for an unknown cause. So the zero of these shifts is unsure by about that much, and those from the blank were mostly more negative than the measured ones. This layer's mean shift is negative from the blank and positive from the stack with no layer, so the calculation doesn't show which way it moves a threshold.", "threshold_shift_of_all_cells_V": {"mean": -0.202, "standard_error": 0.075, "cells": 128, "mean_from_the_stack_with_no_layer": 0.011}, "r2SCAN": {"vacuum_step_hafnia_less_silica_eV": -0.824, "slab_gap_eV": 2.816, "highest_filled_state_shares": {"O": 0.95, "Si": 0.0, "Hf": 0.05, "Y": 0.0, "V": 0.0}, "lowest_empty_state_shares": {"O": 0.28, "Si": 0.01, "Hf": 0.03, "Y": 0.0, "V": 0.68}, "threshold_shift_V": -0.162, "largest_force_left_eV_per_angstrom": 0.158, "dopants": {"V": {"effective_coordination_number": 3.55, "oxygen_bond_angstrom": 1.693, "share_of_its_oxygens_on_Si": 0.38, "share_of_its_oxygens_on_Hf": 0.38}, "Y": {"effective_coordination_number": 4.48, "oxygen_bond_angstrom": 2.228, "share_of_its_oxygens_on_Si": 0.29, "share_of_its_oxygens_on_Hf": 0.57}}, "Si_O_Si_bridges": 44, "oxygens_on_one_Si": 8, "O_O_bonds": 0}, "structure_from_the_learned_potentials": {"cell_angstrom": [10.5, 10.5, 28.0], "elements": "O O Si O O O O O O Si Si O Si Si Si O O O Si O O O Si O O O Si Si O O Si O O O Si O Si O O Si O O O O O Si O Si O Si Si O O Si Si Si O O O O O Si O O O O Si Si O O O O Hf Hf O Hf O O Hf O Hf O O Hf Hf O Hf O Hf O O O O O O Hf O O O O O Hf O Hf O O Hf Hf O O Hf O O O O O O O O O Hf O O O O Hf O O Hf Hf Hf O O Hf O Hf Hf O O O O O Hf O O O O O Y V O Y O O V O", "tags": "100001000111110101000100000111101001000111011101100111001001000100101010111212121111222121222211111122111121212122212122121122121111222222221122111111111111", "positions_angstrom": [[5.412, 4.516, 10.124], [2.27, 1.735, 8.335], [4.449, 5.534, 6.137], [8.019, 7.15, 5.145], [8.524, 3.012, 6.369], [0.083, 4.989, 10.442], [5.318, 6.712, 5.396], [0.569, 9.319, 8.585], [6.514, 10.289, 7.635], [2.667, 0.711, 9.52], [1.011, 7.502, 12.27], [5.883, 9.079, 9.76], [0.544, 0.939, 11.51], [3.126, 2.161, 12.06], [6.81, 8.898, 8.452], [8.758, 4.462, 13.676], [5.598, 1.404, 5.772], [8.345, 9.006, 9.062], [6.651, 0.181, 6.037], [6.735, 7.722, 7.342], [9.37, 0.597, 7.788], [8.369, 2.359, 16.571], [8.494, 4.187, 7.482], [1.124, 5.967, 8.26], [9.398, 8.479, 6.836], [2.342, 7.92, 7.114], [1.857, 1.486, 6.747], [9.814, 3.604, 10.154], [4.327, 1.776, 13.091], [1.79, 6.118, 12.715], [7.8, 4.052, 12.447], [7.057, 4.287, 8.182], [4.333, 5.197, 12.38], [2.818, 5.676, 6.043], [5.484, 4.293, 8.527], [2.43, 3.57, 12.22], [4.62, 2.615, 6.27], [8.17, 0.663, 5.6], [8.886, 5.684, 7.066], [5.788, 8.589, 11.313], [1.878, 8.732, 12.908], [7.286, 8.494, 11.993], [1.88, 10.378, 6.515], [5.306, 7.076, 11.002], [0.143, 2.346, 10.802], [1.219, 5.993, 9.863], [4.791, 5.529, 7.732], [2.787, 5.131, 11.954], [4.728, 9.369, 12.271], [1.972, 9.331, 7.748], [1.638, 6.504, 6.794], [8.45, 3.637, 11.021], [1.426, 0.18, 10.41], [5.533, 5.552, 11.374], [9.27, 1.555, 6.465], [6.573, 7.714, 5.723], [1.066, 7.427, 10.608], [0.367, 1.914, 6.188], [4.869, 4.063, 5.537], [6.735, 2.897, 12.808], [4.868, 2.918, 7.871], [9.285, 6.987, 6.183], [3.149, 9.836, 8.74], [6.956, 5.447, 12.165], [9.59, 3.572, 8.51], [6.321, 9.27, 5.25], [5.652, 2.449, 13.918], [9.541, 9.507, 8.092], [3.554, 1.593, 10.591], [3.066, 2.214, 5.95], [2.65, 5.378, 10.346], [0.346, 6.641, 5.792], [4.779, 4.125, 18.818], [10.383, 6.977, 17.516], [1.263, 0.517, 17.119], [3.141, 0.694, 21.318], [6.653, 0.345, 19.103], [8.391, 9.786, 20.839], [4.909, 9.465, 18.754], [6.64, 7.381, 22.853], [1.376, 4.34, 18.704], [1.579, 5.624, 17.22], [10.332, 5.739, 19.117], [6.701, 1.249, 17.05], [10.14, 5.942, 21.329], [3.137, 4.568, 22.803], [8.394, 3.277, 22.426], [3.145, 8.361, 19.056], [4.892, 8.529, 22.423], [6.535, 8.282, 19.039], [1.392, 7.058, 21.037], [4.889, 1.812, 21.032], [4.891, 7.06, 21.035], [3.139, 9.818, 22.786], [9.853, 6.257, 15.713], [8.289, 9.263, 18.816], [3.114, 5.645, 14.96], [7.212, 5.767, 15.882], [7.268, 0.446, 12.882], [3.144, 0.114, 15.218], [10.139, 7.38, 22.852], [3.141, 5.941, 21.329], [3.131, 0.405, 19.033], [3.124, 6.942, 17.596], [4.892, 0.206, 17.157], [3.019, 3.067, 18.457], [6.64, 5.944, 21.326], [3.166, 1.27, 16.965], [10.145, 2.127, 22.846], [5.206, 3.908, 14.518], [8.391, 8.532, 22.424], [1.532, 8.186, 17.155], [8.396, 4.536, 20.846], [1.395, 1.812, 21.027], [1.386, 9.783, 20.839], [4.566, 5.262, 17.082], [6.643, 9.824, 22.795], [10.227, 8.554, 18.932], [4.896, 9.784, 20.84], [10.146, 4.57, 22.804], [1.465, 9.591, 18.728], [3.141, 2.124, 22.853], [6.36, 5.521, 19.058], [4.881, 7.893, 17.168], [4.886, 4.534, 20.847], [4.89, 3.277, 22.428], [10.158, 0.608, 19.226], [6.641, 4.57, 22.797], [3.197, 10.063, 13.398], [6.538, 6.727, 17.512], [9.961, 1.383, 17.456], [3.175, 5.647, 19.221], [8.389, 7.061, 21.035], [10.143, 0.692, 21.32], [6.641, 2.13, 22.849], [1.391, 8.527, 22.424], [6.641, 0.695, 21.321], [3.143, 7.378, 22.855], [10.14, 9.822, 22.794], [8.392, 1.812, 21.033], [9.998, 7.502, 12.741], [5.82, 2.794, 17.868], [1.394, 3.276, 22.425], [1.391, 4.532, 20.844], [3.034, 2.979, 15.833], [6.064, 1.521, 15.132], [8.417, 10.462, 17.214], [0.097, 3.26, 17.591], [8.829, 4.336, 15.884], [3.936, 4.432, 15.589], [9.89, 0.104, 12.187], [8.506, 6.892, 14.079], [1.898, 1.147, 12.608], [8.406, 9.124, 14.366], [8.318, 9.774, 12.821], [8.382, 7.586, 17.539]]}, "structure_after_r2SCAN": {"cell_angstrom": [10.5, 10.5, 28.0], "elements": "O O Si O O O O O O Si Si O Si Si Si O O O Si O O O Si O O O Si Si O O Si O O O Si O Si O O Si O O O O O Si O Si O Si Si O O Si Si Si O O O O O Si O O O O Si Si O O O O Hf Hf O Hf O O Hf O Hf O O Hf Hf O Hf O Hf O O O O O O Hf O O O O O Hf O Hf O O Hf Hf O O Hf O O O O O O O O O Hf O O O O Hf O O Hf Hf Hf O O Hf O Hf Hf O O O O O Hf O O O O O Y V O Y O O V O", "tags": "100001000111110101000100000111101001000111011101100111001001000100101010111212121111222121222211111122111121212122212122121122121111222222221122111111111111", "positions_angstrom": [[5.353, 4.359, 10.137], [2.27, 1.735, 8.335], [4.449, 5.534, 6.137], [8.019, 7.15, 5.145], [8.524, 3.012, 6.369], [0.057, 4.895, 10.451], [5.318, 6.712, 5.396], [0.569, 9.319, 8.585], [6.514, 10.289, 7.635], [2.646, 0.694, 9.507], [0.949, 7.353, 12.266], [5.87, 9.081, 9.744], [0.516, 0.837, 11.518], [3.121, 2.011, 12.062], [6.81, 8.898, 8.452], [8.753, 4.03, 13.536], [5.598, 1.404, 5.772], [8.345, 9.011, 9.059], [6.651, 0.181, 6.037], [6.735, 7.722, 7.342], [9.37, 0.597, 7.788], [8.222, 1.964, 16.69], [8.494, 4.187, 7.482], [1.124, 5.967, 8.26], [9.398, 8.479, 6.836], [2.342, 7.92, 7.114], [1.857, 1.486, 6.747], [9.792, 3.516, 10.139], [4.324, 1.415, 12.992], [1.701, 5.953, 12.717], [7.729, 3.755, 12.336], [7.057, 4.287, 8.182], [4.307, 5.407, 12.35], [2.818, 5.676, 6.043], [5.484, 4.293, 8.527], [2.651, 3.488, 12.326], [4.62, 2.615, 6.27], [8.17, 0.663, 5.6], [8.886, 5.684, 7.066], [5.857, 8.404, 11.221], [1.831, 8.579, 12.862], [7.362, 8.272, 11.86], [1.88, 10.378, 6.515], [5.554, 6.894, 10.72], [0.098, 2.266, 10.836], [1.196, 5.889, 9.862], [4.791, 5.529, 7.732], [2.792, 5.064, 11.963], [4.77, 9.039, 12.235], [1.972, 9.331, 7.748], [1.638, 6.504, 6.794], [8.362, 3.504, 10.875], [1.409, 0.147, 10.384], [5.546, 5.442, 11.334], [9.27, 1.555, 6.465], [6.573, 7.714, 5.723], [1.04, 7.314, 10.61], [0.367, 1.914, 6.188], [4.869, 4.063, 5.537], [6.697, 2.546, 12.595], [4.868, 2.918, 7.871], [9.285, 6.987, 6.183], [3.149, 9.836, 8.74], [6.897, 5.183, 12.217], [9.59, 3.572, 8.51], [6.321, 9.27, 5.25], [5.671, 2.08, 13.754], [9.541, 9.507, 8.092], [3.543, 1.54, 10.57], [3.066, 2.214, 5.95], [2.606, 5.229, 10.351], [0.346, 6.641, 5.792], [4.686, 3.553, 18.627], [10.373, 6.46, 17.327], [1.324, 0.08, 17.018], [3.108, 0.082, 21.099], [6.652, -0.212, 18.872], [8.358, 9.174, 20.62], [4.906, 8.84, 18.529], [6.606, 6.769, 22.634], [1.297, 3.806, 18.488], [1.514, 5.096, 17.031], [10.25, 5.182, 18.899], [6.666, 0.68, 16.868], [10.107, 5.33, 21.11], [3.104, 3.956, 22.584], [8.361, 2.665, 22.207], [3.125, 7.788, 18.771], [4.859, 7.917, 22.204], [6.558, 7.702, 18.853], [1.359, 6.446, 20.818], [4.856, 1.2, 20.814], [4.858, 6.448, 20.816], [3.106, 9.206, 22.567], [9.87, 5.742, 15.521], [8.292, 8.745, 18.576], [3.11, 5.379, 14.985], [7.252, 5.209, 15.73], [7.335, 0.138, 12.852], [3.186, -0.16, 15.085], [10.106, 6.768, 22.633], [3.108, 5.329, 21.11], [3.196, -0.169, 18.85], [3.096, 6.377, 17.286], [4.924, -0.486, 16.902], [2.886, 2.515, 18.336], [6.607, 5.332, 21.107], [3.336, 0.868, 16.932], [10.112, 1.515, 22.627], [5.152, 3.55, 14.261], [8.358, 7.92, 22.205], [1.512, 7.665, 16.898], [8.363, 3.924, 20.627], [1.362, 1.2, 20.808], [1.353, 9.171, 20.62], [4.606, 4.662, 16.896], [6.61, 9.212, 22.576], [10.23, 8.037, 18.699], [4.863, 9.172, 20.621], [10.112, 3.958, 22.585], [1.483, 9.059, 18.47], [3.108, 1.512, 22.634], [6.347, 4.858, 18.841], [4.909, 7.268, 16.956], [4.853, 3.922, 20.628], [4.857, 2.665, 22.209], [10.07, 0.064, 19.002], [6.608, 3.958, 22.578], [3.23, 9.851, 13.288], [6.557, 6.144, 17.358], [9.943, 0.854, 17.259], [3.158, 5.068, 18.972], [8.356, 6.449, 20.816], [10.11, 0.08, 21.1], [6.608, 1.518, 22.63], [1.358, 7.915, 22.205], [6.608, 0.083, 21.102], [3.11, 6.766, 22.636], [10.107, 9.21, 22.575], [8.359, 1.2, 20.814], [9.932, 7.343, 12.726], [5.29, 1.993, 17.561], [1.36, 2.664, 22.206], [1.358, 3.92, 20.625], [3.009, 2.607, 15.688], [6.115, 1.17, 14.96], [8.416, 9.946, 16.942], [0.082, 2.743, 17.292], [8.897, 3.792, 15.72], [3.908, 4.016, 15.391], [9.917, -0.068, 12.194], [8.48, 6.51, 14.06], [1.858, 1.059, 12.595], [8.331, 8.747, 14.32], [8.377, 9.455, 12.792], [8.373, 7.09, 17.288]]}, "run_times": ["melt and quench of 2 cells with the learned potential PET-MAD, 64 runs (156 atoms): 1,928 to 7,287 s each on 4 vCPUs (AMD EPYC, Intel Xeon).", "r²SCAN relaxation, 128 runs (156 atoms): 80 to 894 s each on 16 vCPUs (AMD EPYC, Intel Xeon).", "HSE06 single point, 4 runs (156 atoms): 507 to 569 s each on 16 vCPUs (AMD EPYC)."]}